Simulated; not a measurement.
{"title": "A matched pair for the selective deposition of Ru: Ru(EtCp)₂, with BuSH as the inhibitor, on Ru(0001) and on fluorinated HfO₂", "precursor": "Ru(EtCp)₂ [bis(ethylcyclopentadienyl)ruthenium]", "inhibitor": "BuSH [butanethiol]", "co-reactant": "H₂ [hydrogen]", "series": ["Selective deposition: Ru(EtCp)₂ [bis(ethylcyclopentadienyl)ruthenium], after BuSH [butanethiol], on two surfaces. The first is bare Ru(0001), and the second is each member in turn"], "method": "Plane-wave PAW DFT, on periodic slabs. Learned potentials quenched any glass and proposed the poses and paths, and r²SCAN+rVV10 refined the lowest, so it gives the structures, bond lengths and charges. The other functionals' energies are single points on those structures, with hybrids only where the slab has a gap. A lower pose or path may exist, and only a few sorts of first reaction were searched. On a layer those were up to three sorts at what is left of the surface, and one attack on the inhibitor.", "known_errors": "Such calculations failed our test of whether they predict a measured selectivity. A kinetic rule, which we fixed beforehand, turned their energies into a call of growth on one surface, on the other, or with no selectivity. It was right for 22 of 50 published cases (44%), where always saying “no selectivity” is right for 25. Of the 25 selective cases it got 6 and had 3 backwards, and it called 9 of the other 25 selective. Where all the functionals agreed it was right for 19 of 38. On 24 further cases it got 11, as does that same guess. This tests the slabs, the energies and that rule together, and says nothing of any one energy's accuracy. The simpler comparisons of rates that are given here weren't tested themselves, and neither they nor the methods' agreement should be read as a forecast of whether or where a film grows. Each surface is one small, ideal patch, which is taken to stay as it is. A rate is that of the most reactive site that was found, however scarce, so a face with few such sites can seem as reactive as one with many. Steps, grain boundaries, dirt, later reactions, the precursor's decomposition in the gas and the growth of nuclei are left out, so a ratio of first steps' rates isn't a film's selectivity. This method's transition states missed our check against measurements: r²SCAN+rVV10 put 18 of 19, mostly of small molecules on silicon and metals, lower against the gas than experiments do, and was off by 0.38 eV on average (76% of their mean size, or 3.7 decades in a rate at 250 °C), and rev-vdW-DF2 by 0.30 eV (59%). A second check judged r²SCAN+rVV10's mean errors by pass marks that we fixed beforehand. Its measurements are mostly of small molecules, and its desorptions mostly of weakly bound ones, near 200 K. The 55 free-energy barriers to desorption from metals were 22% off, mostly too high, which passes, but is no better than guessing one value for all (rev-vdW-DF2 was 30% off, mostly too low, and misses). Without Au and Ag r²SCAN+rVV10's error is 32%, which would miss. The 31 on bare oxides and graphite were 18% off, which passes (rev-vdW-DF2 was 29% off, and misses). The 20 prefactors of desorption were 1.5 decades off, mostly too high, which only just passes, but is no better than guessing one value for all. The 16 free-energy barriers to a first reaction on metals were 26% off, mostly too low, which misses (rev-vdW-DF2 was 26% off, mostly too low, and misses). The 14 free-energy barriers to a layer's decomposition on metals were 51% off, mostly too high, which misses, and is no better than guessing one value for all (rev-vdW-DF2 was 50% off, and misses). The worst was four times too high, in a perfect layer that left its fragments no free site, and 3 more layers gave no value. The 10 chances that a precursor reacts at a collision were 4.2 decades off, too high in 8, which misses, and is no better than guessing one value for all (rev-vdW-DF2 was 4.0 decades off, too high in 8, and misses). About half of those references are our estimates from the dose that saturates a face, whereas the calculation is for its best site. The 12 chances that H₂ or CH₄ reacts at a collision with a metal were 1.6 decades off, too high in 12, which passes (rev-vdW-DF2 was 1.0 decades off, too high in 10, and passes). The 43 full layers' densities were 27% off, which misses. On metals the outcome was right for 42 of 43 molecules that react on heating, and 18 of 27 that leave whole, which misses. Another 5 of its slowest cases hadn't ended. No rate was checked for a precursor of Mo, Ru or Hf, on a native oxide, or for any precursor on a layer. The fluorinated HfO₂ slab isn't in its lowest form. The values here count from the slab as it was prepared, unless they say otherwise.", "definitions": "Energies are electronic ones, in eV, with no zero-point term. A binding energy, a top and a reaction energy count from the surface and the molecule apart, and are negative where they lie lower. A reaction's top is its highest saddle, or what stands in for one, and its products may lie higher still. Its barrier is that top above the whole molecule's bound state, as it's given. No barrier was searched between that state and the gas or a path's start, so the desorption barrier is taken as the binding's size. A reaction's values are those of the site where its path was followed, and its product may lie lower at another. A table of the fastest reaction's rates takes each method's own fastest at each temperature. But on a layer each reaction's way in from the gas was followed too, and gives the top where it's the harder step. A layer's loss counts from the intact layer, with any co-reactant apart. It's that of one of the better-held molecules, so a weaker one may go sooner, and the last ones later. A method that has no value for it is given r²SCAN+rVV10's in the fates. Those and the uptakes are a freshly dosed layer's, before any co-reactant. A star marks what is bound to the surface, and ·H a molecule or ligand that has taken up a hydrogen.", "rates": {"about": "Rates are by transition-state theory, from each named method's energies on r²SCAN+rVV10's structures, with a value for each temperature. The spread is the range of the methods' logarithms. rev-vdW-DF2 and optB88-vdW are close kin, so their agreement shows little. Gases are ideal, with their translation, rigid rotation, symmetry number and spin. Calculated vibrations are r²SCAN+rVV10's harmonic ones, of the whole molecule and of the surface's light atoms that it engages. A small imaginary one counts as real, and any under 50 cm⁻¹ is raised to that. Estimated vibrations come from a rule of ours, which turns a gas's rigid motions into soft vibrations and is fitted to calculated ones, so their prefactors are only typical ones. On 919 calculated states, most of them outside that fit, it misses the free energy's thermal part by 12% on average (about 13-fold in a rate at 280 °C), and by far more with bulky ligands, so it's shifted to match a like calculated state where there is one. For a bulky precursor that is bonded or reacting on an insulator's layer, that shift instead comes from fits of ours to how tightly its structure is held, made on about 4,000 calculated states. With each face left out in turn, they miss those states' thermal part by 5% on average (about threefold in a rate at 250 °C). They're less sure in the most crowded states, and at a top that is no saddle. On a conductor's layer the same fits are used, and are less sure, since they were made on insulators. They're corrected there by half of their mean miss on the clean face, for that precursor or else for others. Every site is taken to cover 0.2 nm², to match the calculated one, to ignore its neighbours and to trap each molecule that strikes it while it's empty. Desorption follows from that by detailed balance. “At once” marks a constant over kT/h, about 10¹³ s⁻¹, where this theory fails and no spread is given. A reaction's rate is how fast an unreacted site is converted for good, if that were its only reaction. A product can fall back until its by-product leaves, or until a further step uses it up, which is assumed to take a second. Only the time that a site spends unreacted is counted, so a rate can exceed that step's. A layer's group that leaves as a molecule counts as lost only once it's in the gas. An H atom that splits off an arriving molecule on a metal is assumed not to return. The rate includes the wait for a molecule, so it can't exceed the collisions, and methods that all reach that limit may still differ on the barrier. Tunnelling, other conformers and a weakly bound molecule's free gliding are left out, so the spread isn't the whole error. These are single steps on an ideal face, and not rates of growth.", "celsius": [150, 250, 350], "pressures_Pa": {"precursor": 10, "inhibitor": 100, "co-reactant": 100}}, "surfaces": {"Ru(0001)": {"is": "bare Ru(0001)", "work_function_eV": {"r²SCAN+rVV10": 5.15}}, "fluorinated HfO₂": {"is": "amorphous HfO₂ with 6.7 F per nm²", "note": "This is one patch of 1.2 nm² of one glass, whose sites differ from each other and from other patches'.", "slab's_band_edges_from_the_vacuum_eV": {"r²SCAN+rVV10": {"highest_filled": -7.09, "lowest_empty": -2.74}, "HSE06-D3(BJ)": {"highest_filled": -7.78, "lowest_empty": -2.34}}}}, "precursor_on_the_clean_surfaces": {"Ru(0001)": {"cell": "1.01 nm², 64 atoms before the gas, 3×3 k-points and 510 eV", "doubts": ["Some of these results are doubtful; see the notes after them."], "whole_molecule": {"held_by": "3 bonds between its Ru and the face's Ru and 5 bonds between its C and the face's Ru", "shortest_distances_Å": {"its Ru to the face's Ru": 2.56, "its C to the face's Ru": 2.14}, "its_most_stretched_bond": "Ru–C, by 114%", "bader_charge_of_the_bound_molecule_e": -0.38, "binding_energy_eV": {"r²SCAN+rVV10": -3.15, "rev-vdW-DF2": -2.7, "optB88-vdW": -2.62, "spread": "0.53 eV (17%)"}, "vibrations": "calculated", "desorption": {"log10_prefactor_per_second_at_250_C": 18.1, "log10_rate_constant_per_second": {"r²SCAN+rVV10": [-20.3, -13.0, -8.0], "rev-vdW-DF2": [-15.0, -8.6, -4.3], "optB88-vdW": [-14.0, -7.9, -3.7], "spread": [6.3, 5.1, 4.3]}}}, "fastest_reaction_by_r²SCAN+rVV10_at_250_C": {"equation": "Ru(EtCp)₂ → C₁₄H₁₇Ru* + H*, by C–H scission", "doubts": ["Its top is the highest structure on the lowest way through all that DFT's search calculated, and may be no true saddle.", "Some of these results are doubtful; see the notes after them."], "sort": "scission of one of its C–H bonds", "lengths_at_its_top_Å": {"C–H, parting": 1.44}, "bader_charge_of_the_gas's_atoms_at_its_end_e": -0.59, "vibrations": "calculated", "log10_prefactor_per_second_at_250_C": 13.0, "notes_on_the_results": {"doubts": ["An approximate top stands in for its transition state, so its rate is rough.", "On its path the molecule comes near its periodic image, so the values include that contact."]}}, "other_reactions": [{"equation": "Ru(EtCp)₂ → Ru(EtCp)* + EtCp*", "no_result": "DFT followed it, but its top, its product or its rate was unsound, so its values are left out. As calculated it wasn't clearly faster than those that are given, though it might be."}], "notes_on_the_results": {"doubts": ["The bound molecule comes within 2.3 Å of its periodic image, so its energy includes that contact.", "The bound molecule has a bond far longer than in the gas (Ru–C, by 114%), so it's only loosely called whole. Its binding, and the barriers that count from it, are those of a molecule that has already opened or partly come apart."]}}}, "inhibitor_on_the_clean_surfaces": {"Ru(0001)": {"cell": "1.01 nm², 64 atoms before the gas, 3×3 k-points and 510 eV", "whole_molecule": {"held_by": "2 bonds between its S and the face's Ru", "shortest_distances_Å": {"its S to the face's Ru": 2.3}, "bader_charge_of_the_bound_molecule_e": -0.01, "binding_energy_eV": {"r²SCAN+rVV10": -2.08, "rev-vdW-DF2": -1.77, "optB88-vdW": -1.71, "spread": "0.37 eV (18%)"}, "vibrations": "calculated", "desorption": {"log10_prefactor_per_second_at_250_C": 18.3, "log10_rate_constant_per_second": {"r²SCAN+rVV10": [-5.8, -1.2, 1.9], "rev-vdW-DF2": [-2.1, 1.8, 4.5], "optB88-vdW": [-1.4, 2.4, 4.9], "spread": [4.4, 3.6, 3.0]}}}, "fastest_reaction_by_r²SCAN+rVV10_at_250_C": {"equation": "BuSH → SBu* + H*, by S–H scission", "sort": "scission of its S–H bond", "lengths_at_its_top_Å": {"S–H, parting": 1.4}, "bader_charge_of_the_gas's_atoms_at_its_end_e": -0.54, "reaction_energy_eV": {"r²SCAN+rVV10": -3.55, "rev-vdW-DF2": -3.14, "optB88-vdW": -3.02, "spread": "0.53 eV (15%)"}, "vibrations": "calculated", "log10_prefactor_per_second_at_250_C": 12.3}, "other_reactions": [{"equation": "BuSH → C₄H₉S* + H*, by C–H scission", "doubts": ["Some of these results are doubtful; see the notes after them."], "r²SCAN+rVV10": {"reaction_energy_eV": -2.51}, "notes_on_the_results": {"doubts": ["Its reaction energy is that of a lower form of the product, to which no way was calculated."]}}]}, "fluorinated HfO₂": {"cell": "1.19 nm², 97 atoms before the gas, 1×1 k-points and 570 eV", "doubts": ["Some of these results are doubtful; see the notes after them."], "whole_molecule": {"held_by": "1 bond between its S and the face's Hf", "shortest_distances_Å": {"its S to the face's Hf": 2.79}, "bader_charge_of_the_bound_molecule_e": 0.13, "binding_energy_eV": {"r²SCAN+rVV10": -1.41, "rev-vdW-DF2": -1.18, "optB88-vdW": -1.4, "HSE06-D3(BJ)": -1.51, "ωB97M-V": -1.39, "spread": "0.33 eV (23%)"}, "vibrations": "calculated", "desorption": {"log10_prefactor_per_second_at_250_C": 18.0, "log10_rate_constant_per_second": {"r²SCAN+rVV10": [2.7, 5.7, 7.6], "rev-vdW-DF2": [5.4, 7.9, 9.5], "optB88-vdW": [2.9, 5.8, 7.7], "HSE06-D3(BJ)": [1.5, 4.7, 6.8], "ωB97M-V": [3.0, 5.9, 7.8], "spread": [3.9, 3.2, 2.7]}}}, "fastest_reaction_by_r²SCAN+rVV10_at_250_C": {"equation": "F* + BuSH → SBu* + HF", "sort": "condensation of its S–H with the face's F", "lengths_at_its_top_Å": {"H–S, parting": 2.56, "H–F, forming": 0.94, "S–Hf, forming": 2.88}, "desorption_barrier_of_the_by_product_eV": {"r²SCAN+rVV10": 1.19, "rev-vdW-DF2": 1.07, "optB88-vdW": 1.14, "HSE06-D3(BJ)": 1.03, "ωB97M-V": 1.09, "spread": "0.16 eV (13%)"}, "vibrations": "calculated", "log10_prefactor_per_second_at_250_C": 12.7, "notes_on_the_results": {"doubts": ["Bonds other than its own changed too, and the energies include that."]}}, "other_reactions": [{"equation": "BuSH → SBu* + H*, by S–H scission", "r²SCAN+rVV10": {"reaction_energy_eV": -0.6}, "notes_on_the_results": {"doubts": ["At 250 °C its product mostly falls back."]}}], "notes_on_the_results": {"doubts": ["The face has rearranged under the bound molecule, in that 1 of its Hf–F bonds parted. The binding includes that, and no barrier to it was searched for."]}}}, "inhibitor_layers": {"Ru(0001)": {"form": "a layer of C₄H₉S from BuSH, held by S–Ru bonds (BuSH → C₄H₉S* + ½ H₂)", "molecules_in_the_cell": 9, "molecules_per_nm2": 5.7, "height_Å": 7.7, "bonds_to_the_face": {"S–Ru": {"for_each_molecule": 2.8, "mean_Å": 2.37}}, "share_of_the_face_hidden_from_above": 0.99, "widest_opening_from_above_Å": 0.2, "widest_opening_with_one_missing_Å": 2.3, "energy_of_adding_the_first_eV": {"r²SCAN+rVV10": -2.93, "rev-vdW-DF2": -2.64, "optB88-vdW": -2.6, "spread": "0.33 eV (11%)"}, "loss_by_heat": {"equation": "C₄H₉S* → C₄H₉* + S*", "doubts": ["Some of these results are doubtful; see the notes after them."], "reaction_energy_eV": {"r²SCAN+rVV10": 0.16, "rev-vdW-DF2": 0.11, "optB88-vdW": 0.09, "spread": "0.07 eV (44%)"}, "vibrations": "calculated and estimated", "log10_rate_of_crossing_its_top_per_molecule_per_second": {"r²SCAN+rVV10": [4.7, 6.3, 7.4], "rev-vdW-DF2": [5.4, 6.8, 7.8], "optB88-vdW": [5.0, 6.5, 7.6], "spread": [0.7, 0.5, 0.4]}, "notes_on_the_results": {"doubts": ["By r²SCAN+rVV10 at 250 °C its product mostly falls back, so its rate of crossing is an upper limit on its decomposing by this path.", "In C₄H₉S* → C₄H₉* + S* nothing was followed to the gas. Its products were reached by no joined path, and may still lie far above their lowest places. So the molecule may decompose nearly as fast as it crosses that top.", "Its reaction energy is that of a lower form of the product, to which no way was calculated.", "The layer is crowded, in that its weakest molecule gains 1.0 eV less than a lone one in r²SCAN+rVV10. Any one molecule's loss can relieve that, so a fast loss may only thin the layer.", "Some states of C₄H₉S* → C₄H₈ + SH* were found at another of the layer's molecules than its first path, so the atoms that are listed for those may be a bystander's."]}}, "loss_by_H₂": {"equation": "C₄H₉S* + H₂ → BuSH + H*", "doubts": ["Some of these results are doubtful; see the notes after them."], "note": "In r²SCAN+rVV10 its top is crossed far faster than this, and the rate is set by the escape of what leaves.", "reaction_energy_with_the_by_product_adsorbed_eV": {"r²SCAN+rVV10": 0.46, "rev-vdW-DF2": 0.58, "optB88-vdW": 0.65, "spread": "0.19 eV (41%)"}, "reaction_energy_with_the_by_product_in_the_gas_eV": {"r²SCAN+rVV10": 1.57, "rev-vdW-DF2": 1.49, "optB88-vdW": 1.74, "spread": "0.25 eV (16%)"}, "vibrations": "calculated", "log10_rate_per_molecule_per_second": {"r²SCAN+rVV10": [-9.5, -5.2, -2.9], "rev-vdW-DF2": [-7.8, -4.5, -2.4], "optB88-vdW": [-10.8, -6.9, -4.3], "spread": [3.0, 2.4, 1.9]}, "notes_on_the_results": {"doubts": ["Another proposed path, which might be lower, came to nothing in DFT.", "A stretch of its way has no located saddle, and a higher one may lie there.", "Its saddle is very loose, or another motion's.", "This is of H₂'s binding. No bound state of the whole molecule was found.", "The layer is crowded, in that its weakest molecule gains 1.0 eV less than a lone one in r²SCAN+rVV10. Any one molecule's loss can relieve that, so a fast loss may only thin the layer."]}}}, "fluorinated HfO₂": {"form": "a layer of C₄H₉S from BuSH, held by S–Hf bonds, in place of some of the face's F (BuSH + F* → C₄H₉S* + HF)", "doubts": ["Some of these results are doubtful; see the notes after them."], "molecules_in_the_cell": 5, "molecules_per_nm2": 4.2, "height_Å": 4.4, "bonds_to_the_face": {"S–Hf": {"for_each_molecule": 1.8, "mean_Å": 2.61}}, "share_of_the_face_hidden_from_above": 0.96, "widest_opening_from_above_Å": 1.1, "widest_opening_with_one_missing_Å": 3.6, "energy_of_adding_the_first_eV": {"r²SCAN+rVV10": 0.01, "rev-vdW-DF2": 0.11, "optB88-vdW": -0.01, "HSE06-D3(BJ)": -0.28, "ωB97M-V": 0.0, "spread": "0.39 eV"}, "loss_by_heat": {"equation": "C₄H₉S* → C₄H₈ + S* + H*", "doubts": ["Some of these results are doubtful; see the notes after them."], "reaction_energy_with_the_by_product_in_the_gas_eV": {"r²SCAN+rVV10": 1.72, "rev-vdW-DF2": 1.67, "optB88-vdW": 1.88, "HSE06-D3(BJ)": 1.85, "ωB97M-V": 1.86, "spread": "0.21 eV (12%)"}, "vibrations": "calculated", "log10_rate_per_molecule_per_second": {"r²SCAN+rVV10": [-12.7, -7.7, -4.4], "rev-vdW-DF2": [-11.2, -6.5, -3.4], "optB88-vdW": [-11.5, -6.8, -3.6], "HSE06-D3(BJ)": [-14.2, -8.9, -5.4], "ωB97M-V": [-17.3, -11.5, -7.5], "spread": [6.1, 5.0, 4.1]}, "notes_on_the_results": {"doubts": ["The layer is crowded, in that its weakest molecule gains 0.7 eV less than a lone one in r²SCAN+rVV10. Any one molecule's loss can relieve that, so a fast loss may only thin the layer."]}}, "notes_on_the_results": {"doubts": ["By r²SCAN+rVV10 this form wouldn't be taken up in 100 s at 100 Pa and then stay for a second, between 100 and 300 °C, so the layer may not form.", "At 200 °C, with the inhibitor at 100 Pa and what it gives off at 0.1 Pa, this layer's free energy is about 2.4 eV a cell above that of the clean face, by r²SCAN+rVV10 and a lone molecule's thermal terms. So it would fill only with more of the inhibitor, or less of that gas.", "Its first molecule's energy is +0.01 eV in r²SCAN+rVV10, where the separate calculation of its reactions on the clean face gave +0.52, at another site or in another pose or cell."]}}}, "precursor_on_a_full_layer": {"Ru(0001)": {"note": "These take the layer as given, though r²SCAN+rVV10 doesn't show it to stay at 150 or 250 or 350 °C.", "cell": "1.57 nm², with 226 atoms in the slab and its layer, 2×2 k-points and a cutoff of 510 eV", "not_searched": ["The clean face's reaction Ru(EtCp)₂ → Ru(EtCp)* + EtCp* wasn't searched here."], "whole_molecule": {"held_by": "no bond or hydrogen bond, going by distances", "shortest_distances_Å": {"its H to an inhibitor's H": 2.16}, "height_of_its_Ru_above_the_undisturbed_layer's_highest_heavy_atom_Å": 3.6, "bader_charge_of_the_bound_molecule_e": 0.01, "binding_energy_eV": {"r²SCAN+rVV10": -0.57, "rev-vdW-DF2": -0.49, "optB88-vdW": -0.75, "spread": "0.26 eV (46%)"}, "vibrations": "estimated", "desorption": {"log10_rate_constant_per_second": {"r²SCAN+rVV10": [12.7, "at once", "at once"], "rev-vdW-DF2": ["at once", "at once", "at once"], "optB88-vdW": [10.7, 12.1, 13.1]}}}}, "fluorinated HfO₂": {"note": "These take the layer as given, though r²SCAN+rVV10 doesn't show it to stay at 150 or 250 or 350 °C.", "cell": "1.19 nm², with 162 atoms in the slab and its layer, 1×1 k-points and a cutoff of 570 eV", "whole_molecule": {"held_by": "no bond or hydrogen bond, going by distances", "shortest_distances_Å": {"its C to an inhibitor's H": 2.6}, "height_of_its_Ru_above_the_undisturbed_layer's_highest_heavy_atom_Å": 0.3, "bader_charge_of_the_bound_molecule_e": 0.02, "binding_energy_eV": {"r²SCAN+rVV10": -0.95, "rev-vdW-DF2": -0.85, "optB88-vdW": -1.23, "HSE06-D3(BJ)": -0.95, "spread": "0.38 eV (40%)"}, "vibrations": "estimated", "desorption": {"log10_prefactor_per_second_at_250_C": 18.2, "log10_rate_constant_per_second": {"r²SCAN+rVV10": [8.3, 10.2, 11.5], "rev-vdW-DF2": [9.4, 11.1, 12.3], "optB88-vdW": [5.0, 7.5, 9.2], "HSE06-D3(BJ)": [8.2, 10.2, 11.4], "spread": [4.4, 3.6, 3.1]}}}}}, "run_times": {"about": "Measured hours of all the calculations that this pair draws on, most of which other records share. A card is a GPU.", "programs": ["dft", "dft", "PET-MAD-S 1.6.0", "dft-python", "simple-dftd3 1.7"], "r²SCAN+rVV10": {"core_hours": 3002.87, "card_hours": 0.26}, "rev-vdW-DF2": {"core_hours": 241.05}, "optB88-vdW": {"core_hours": 291.06}, "HSE06-D3(BJ)": {"core_hours": 187.61, "card_hours": 0.01}, "ωB97M-V": {"core_hours": 569.65, "card_hours": 0.01}, "searches, and other runs": {"core_hours": 1031.03, "card_hours": 0.34}}}